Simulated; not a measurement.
{"formula": "Fe4ZnGa11", "space_group": "P2/m", "property": "orbital make-up of the electronic states", "method": {"name": "r²SCAN, with Löwdin's projections of the states", "program": "our DFT code", "known_error": "In our tests on 61 crystals, our DFT code and VASP agreed within 0.05 eV on a centre and 1 point on a share nine times in ten, but another choice of orbitals often changes a share by 10 to 60% of itself, and typically moves a centre by 0.1 eV, or by 0.3 for an early metal's d and 0.7 for a metal's p."}, "notes": ["Our DFT code projects the states on free atoms' orbitals, made orthogonal by Löwdin's method, and our own script averages over energy, so counts and shares are approximate.", "A shell's centre is the mean energy of the middle 80% of its filled states, over all its element's atoms, and its marks are the means around their 10% and 90% points. Its count includes its share of the bonds, so a formally empty shell has one too.", "In our tests against measurement (in arXiv:1505.05245 and arXiv:2007.11150), r²SCAN put the d states of Zn and Cd 1.6 to 3.2 eV too high.", "Energies are from the valence-band top, and states are counted down to −12 eV, or −17 for Zn 3d, Ga 4s and Ga 4p. A shell may have gaps between its marks, so its centre is a mean and needn't be a level. Weight in a distant band can pull a mark far out, and the centre too.", "The shares of the highest filled and the lowest empty state are means over any states that are degenerate with them. Those within 0.3 eV can differ, since a flatter band nearby can outweigh that state.", "The rest of the states lies in shells that aren't named, such as most elements' outer s, or in no orbital, as between the atoms. Most metals' empty p shells aren't projected on, so their neighbours' counts and shares take in part of that weight.", "The remaining notes are on the crystal's structure and ground state.", "r²SCAN puts the magnetic metals Cr, Fe and Co too low in energy beside many of their compounds, so one that has been made can seem unstable, most of all where that element is among its competing phases.", "r²SCAN can choose the wrong magnetic order, or give one to a crystal that really has none."], "caution": "The crystal's structure or ground state is in some doubt; see the notes after the results.", "structure": {"cell": {"a": 6.184, "b": 6.482, "c": 6.251, "beta": 91.29}, "sites": [["Fe", "2m", 0.1523, 0, 0.6431], ["Fe", "2n", 0.3453, 0.5, 0.1558], ["Zn", "1a", 0, 0, 0], ["Ga", "1b", 0, 0.5, 0], ["Ga", "1g", 0.5, 0, 0.5], ["Ga", "1h", 0.5, 0.5, 0.5], ["Ga", "4o", 0.1517, 0.2411, 0.337], ["Ga", "4o", 0.3399, 0.2626, 0.8433]], "relaxed_in": "r²SCAN", "starting_structure": "a guess, made by putting other elements into another crystal's structure, and relaxing or resizing it with learned potentials"}, "values": {"filled_shells": {"Fe 3d": {"electrons_per_atom": 7.0, "centre_eV": -1.92, "lower_mark_eV": -3.8, "upper_mark_eV": -0.7}, "Zn 3d": {"electrons_per_atom": 9.9, "centre_eV": -7.47, "lower_mark_eV": -7.7, "upper_mark_eV": -6.9}, "Ga 4s": {"electrons_per_atom": 1.2, "centre_eV": -6.28, "lower_mark_eV": -9.9, "upper_mark_eV": -2.5}, "Ga 4p": {"electrons_per_atom": 2.1, "centre_eV": -3.91, "lower_mark_eV": -8.7, "upper_mark_eV": -1.0}}, "shares_within_0.3_eV_of_the_valence_band_top_percent": {"Fe 3d": 62, "Ga 4p": 30, "Ga 4s": 5, "the rest": 3}, "shares_within_0.3_eV_of_the_conduction_band_bottom_percent": {"Fe 3d": 62, "Ga 4p": 32, "Ga 4s": 3, "the rest": 3}, "shares_of_the_highest_filled_state_percent": {"Fe 3d": 54, "Ga 4p": 33, "Ga 4s": 10, "the rest": 3}, "shares_of_the_lowest_empty_state_percent": {"Fe 3d": 66, "Ga 4p": 29, "Ga 4s": 1, "the rest": 4}}, "ground_state": {"method": "r²SCAN", "program": "our DFT code", "energy_above_hull_meV_per_atom": 22, "magnetic_order": "antiferromagnetic", "kind_of_order_is_decided_in_this_method": false}, "notes_on_the_results": {"notes": ["The remaining notes are on the crystal's structure and ground state.", "The magnetic order is undecided, since the lowest states are too close to rank with confidence.", "Calculated moments can open a gap as narrow as this crystal's in one that is really a metal, as r²SCAN's do in TaSe₂, though a real gap may also be wider."]}, "run_times": {"this_property": ["Our DFT code, r²SCAN single point with density of states (32 atoms, 75 k-points, 405-point k-mesh for the density of states, spin-polarised): 5.5 min on 16 vCPUs (Intel Xeon)."]}}